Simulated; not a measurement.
{"material": "ZrNi₃ on GaN(0001)", "family": "contacts to nitride semiconductors", "design": {"semiconductor": "GaN", "face": "(0001)", "contact": "ZrNi3"}, "name": "ZrNi₃ on GaN(0001)", "semiconductor": "GaN", "semiconductor_face": "(0001)", "contact": "ZrNi3", "contact_structure": "relaxed from COD 1523228", "contact_space_group": "P6_3/mmc", "spin": "none, so any magnetic order is left out", "terminating_element": null, "segregated_element": null, "method": "Periodic cells of alternating semiconductor and contact, each with two interfaces and its own orientation of the contact, which takes the strain. The learned potential PET-MAD chose each cell's endings and arrangement. Our DFT code then relaxed all but the semiconductor's middle in r²SCAN (PAW, 480 eV). A barrier joins r²SCAN's Fermi level to the bulk's HSE06 band edges through the electrostatic potential in that middle, with spin–orbit coupling in the valence edge. It is the named face's, and the interface energy is the mean of that face's and the opposite one's. The interface energy is against the bulk semiconductor and the strained contact, whose strain energy is the learned potential's, at the chemical potentials given, which are in the middle of any range that is left free, and against the pure element for any added atoms. That with no reservoir has each cell at the potentials that favour it least, of those that the two crystals allow. A relaxation has settled once its forces are under 0.12 eV/Å and the next step promises under 0.03 eV, or once they are under 0.35 eV/Å and two steps have gained under 0.03 eV.", "check_against_measurements": {"summary": "This method failed its comparison with measurements on such contacts. Against published electron barriers of 13 contacts on GaN and AlN, it was 1.16 eV off (root mean square), though studies of n-type and p-type layers differ by more than that among themselves. Within one study, the difference between two contacts was 1.00 eV off, which is worse than the 0.42 eV of predicting none. AlGaN₂, BN, most compounds and interface energies are unchecked. That comparison came before the search was made to favour stoichiometric faces, and a rerun of most of its cases was still worse than predicting none. The calculated gaps of GaN and AlN are 3.15 and 5.61 eV, against a measured 3.43 (Liu et al., MRS Proceedings) and 6.02 (Physical Review B 82, 075208, 2010). So these values are this method's, and aren't known to be a real contact's.", "properties": {}}, "notes": ["with one cell, the barrier is that of the arrangement found, and another search could give a different one", "on this polar face the barrier is rough, as the potential's slope in the semiconductor's middle is followed in a straight line to the face", "every interface is clean and at 0 K; the search lets the outer 3 to 4 Å of each crystal mix, which for a reactive metal can take up most or all of the contact, as that may be only 11 Å thick", "the search is short and can miss the lowest arrangement, and the barriers have no image lowering or band bending", "the k-mesh is shifted to leave out the zone's centre, so states at a band's very edge aren't sampled; a negative barrier means that the Fermi level lies in the band, and its size is rough", "VASP supplied the band edges' small steps from the k-mesh to the true extrema, and the spin–orbit shift", "in choosing the cells, any more or less N than a stoichiometric face has was priced at whichever end of the semiconductor's range of chemical potentials favours it least", "the search could add or remove outer atoms, so the element that meets the contact needn't be the one that usually ends this face"], "electron_barrier_eV": 1.57, "hole_barrier_eV": 1.58, "hse06_band_gap_eV": 3.15, "interface_energy_J_per_m2": 1.61, "interface_energy_with_no_reservoir_J_per_m2": 1.7, "values_are": "means over the cells", "cells_without_a_result": 0, "barrier_standard_error_eV": 0.27, "barrier_standard_error_is": "from the 0.27 eV by which such a contact's cells usually scatter", "chemical_potentials_against_the_elements_eV": {"Ga": -0.65, "N": -0.65, "Zr": -0.89, "Ni": -0.3}, "cells": [{"contact_face": "(0001)", "contact_strains_percent": [4.8, 4.8], "area_angstrom2": 26.4, "formula": "Ga28N28Ni23Zr8", "electron_barrier_eV": 1.57, "hole_barrier_eV": 1.58, "interface_energy_J_per_m2": 1.61, "rough_electron_barrier_at_the_opposite_face_eV": 0.63, "k_mesh": [6, 6, 1], "largest_force_eV_per_angstrom": 0.076, "relaxation_settled": true, "thickest_mixed_layer_angstrom": 0.3, "contact_atoms": 31, "contact_atoms_over_3.6_angstrom_from_the_semiconductors": 20, "structure_from_the_learned_potential": {"lattice_angstrom": [[0.0, 5.523, 0.0], [-4.783, -2.761, 0.0], [-1.47, -1.378, 40.198]], "species": ["Zr", "Ni", "Ni", "Ni", "Ni", "Ni", "Ni", "Zr", "N", "N", "N", "Ga", "Ga", "Ga", "N", "N", "N", "Ga", "Ga", "Ga", "N", "N", "N", "Ga", "Ga", "Ga", "N", "N", "N", "Ga", "Ga", "Ga", "N", "N", "N", "Ga", "Ga", "Ga", "N", "N", "N", "Ga", "Ga", "Ga", "N", "N", "N", "Ga", "Ga", "Ga", "N", "N", "Ga", "N", "Ga", "Ga", "N", "Ga", "N", "Ga", "N", "Ga", "Zr", "Ni", "N", "Ni", "Ga", "Ni", "Ni", "Ni", "Zr", "Ni", "Ni", "Ni", "Zr", "Ni", "Ni", "Ni", "Zr", "Ni", "Ni", "Ni", "Zr", "Ni", "Ni", "Ni", "Zr"], "cartesian_positions_angstrom": [[-3.18, -1.841, -14.585], [-0.672, 2.411, -14.54], [-0.753, 4.908, -14.54], [-3.336, 0.966, -14.54], [-1.473, 3.575, -12.566], [-3.94, -0.306, -12.564], [-4.127, 2.258, -12.565], [-1.585, 0.922, -12.435], [-0.051, 0.033, -10.743], [-3.126, 0.032, -10.741], [-1.589, 2.695, -10.743], [-1.592, 4.549, -10.04], [-4.73, -0.897, -10.039], [-3.226, 1.87, -10.039], [-1.591, 4.594, -8.107], [-4.771, -0.916, -8.106], [-3.192, 1.846, -8.107], [-0.001, 0.003, -7.451], [-3.181, 0.004, -7.451], [-1.591, 2.758, -7.451], [-3.186, 0.001, -5.515], [0.0, 0.001, -5.515], [-1.593, 2.76, -5.515], [0.002, 1.842, -4.861], [-1.592, -0.92, -4.861], [-3.187, 1.842, -4.861], [0.0, 1.841, -2.917], [-1.594, -0.92, -2.917], [-3.188, 1.841, -2.917], [-3.188, 0.0, -2.277], [0.0, 0.0, -2.277], [-1.594, 2.761, -2.277], [-3.188, 0.0, -0.32], [0.0, 0.0, -0.32], [-1.594, 2.761, -0.32], [0.0, 1.841, 0.32], [-1.594, -0.92, 0.32], [-3.188, 1.841, 0.32], [0.0, 1.841, 2.277], [-1.594, -0.92, 2.277], [-3.188, 1.841, 2.277], [-3.188, 0.0, 2.917], [0.0, 0.0, 2.917], [-1.594, 2.761, 2.917], [-3.188, -0.002, 4.878], [-0.004, -0.003, 4.87], [-1.597, 2.764, 4.873], [-0.005, 1.837, 5.497], [-1.592, -0.921, 5.518], [-3.191, 1.844, 5.502], [-0.01, 1.831, 7.45], [-3.193, 1.848, 7.458], [0.012, 0.01, 8.118], [-1.59, -0.92, 7.487], [-3.213, 0.005, 8.064], [-1.592, 2.747, 8.096], [-3.234, 0.005, 9.995], [-1.646, -0.911, 10.57], [-1.595, 2.744, 10.056], [-3.166, 1.799, 10.738], [0.014, 0.008, 10.12], [0.002, 1.866, 10.834], [0.003, 5.112, 13.407], [-2.5, 0.885, 13.106], [-1.804, -0.73, 12.47], [-4.592, -0.534, 13.312], [-2.008, 3.1, 13.319], [-0.705, 3.535, 15.422], [-0.758, 1.081, 15.386], [-2.914, 2.296, 15.406], [-3.042, -0.45, 15.501], [-4.799, -0.459, 17.472], [-2.175, 1.072, 17.459], [-2.17, 3.532, 17.458], [-4.652, 2.317, 17.463], [-0.74, 1.056, 19.511], [-0.741, 3.554, 19.509], [-2.902, 2.304, 19.51], [-3.052, -0.456, 19.514], [-4.805, -0.456, 21.552], [-2.18, 1.058, 21.553], [-2.181, 3.55, 21.552], [-4.648, 2.304, 21.564], [-0.739, 1.073, 23.594], [-0.757, 3.546, 23.594], [-2.889, 2.295, 23.595], [-3.056, -0.456, 23.603]]}, "structure_relaxed_in_r2scan": {"lattice_angstrom": [[0.0, 5.523, 0.0], [-4.783, -2.761, 0.0], [-1.459, -1.358, 40.261]], "species": ["Zr", "Ni", "Ni", "Ni", "Ni", "Ni", "Ni", "Zr", "N", "N", "N", "Ga", "Ga", "Ga", "N", "N", "N", "Ga", "Ga", "Ga", "N", "N", "N", "Ga", "Ga", "Ga", "N", "N", "N", "Ga", "Ga", "Ga", "N", "N", "N", "Ga", "Ga", "Ga", "N", "N", "N", "Ga", "Ga", "Ga", "N", "N", "N", "Ga", "Ga", "Ga", "N", "N", "Ga", "N", "Ga", "Ga", "N", "Ga", "N", "Ga", "N", "Ga", "Zr", "Ni", "N", "Ni", "Ga", "Ni", "Ni", "Ni", "Zr", "Ni", "Ni", "Ni", "Zr", "Ni", "Ni", "Ni", "Zr", "Ni", "Ni", "Ni", "Zr", "Ni", "Ni", "Ni", "Zr"], "cartesian_positions_angstrom": [[-3.189, -1.841, -14.598], [-0.688, 2.411, -14.553], [-0.76, 4.917, -14.553], [-3.334, 0.96, -14.554], [-1.514, 3.557, -12.576], [-3.916, -0.327, -12.577], [-4.138, 2.297, -12.576], [-1.596, 0.925, -12.442], [-0.046, 0.029, -10.718], [-3.141, 0.028, -10.72], [-1.594, 2.709, -10.719], [-1.595, 4.549, -10.05], [-4.734, -0.893, -10.05], [-3.234, 1.87, -10.05], [-1.594, 4.597, -8.097], [-4.777, -0.917, -8.097], [-3.193, 1.845, -8.097], [-0.003, 0.002, -7.459], [-3.185, 0.003, -7.459], [-1.593, 2.759, -7.459], [-3.187, 0.001, -5.508], [-0.001, 0.001, -5.508], [-1.594, 2.76, -5.508], [0.001, 1.842, -4.867], [-1.594, -0.921, -4.867], [-3.189, 1.842, -4.867], [0.0, 1.841, -2.917], [-1.594, -0.92, -2.917], [-3.188, 1.841, -2.917], [-3.188, 0.0, -2.277], [0.0, 0.0, -2.277], [-1.594, 2.761, -2.277], [-3.188, 0.0, -0.32], [0.0, 0.0, -0.32], [-1.594, 2.761, -0.32], [0.0, 1.841, 0.32], [-1.594, -0.92, 0.32], [-3.188, 1.841, 0.32], [0.0, 1.841, 2.277], [-1.594, -0.92, 2.277], [-3.188, 1.841, 2.277], [-3.188, 0.0, 2.917], [0.0, 0.0, 2.917], [-1.594, 2.761, 2.917], [-3.185, -0.008, 4.868], [-0.001, -0.01, 4.857], [-1.594, 2.757, 4.863], [-0.002, 1.827, 5.501], [-1.588, -0.927, 5.52], [-3.19, 1.838, 5.506], [-0.006, 1.813, 7.44], [-3.191, 1.835, 7.449], [0.019, -0.005, 8.135], [-1.582, -0.932, 7.474], [-3.209, -0.011, 8.068], [-1.588, 2.731, 8.101], [-3.233, -0.023, 9.983], [-1.65, -0.94, 10.564], [-1.59, 2.723, 10.042], [-3.149, 1.768, 10.757], [0.02, -0.015, 10.122], [0.002, 1.853, 10.846], [-0.006, 5.106, 13.332], [-2.505, 0.92, 13.054], [-1.828, -0.744, 12.468], [-4.626, -0.548, 13.32], [-2.027, 3.103, 13.357], [-0.695, 3.581, 15.42], [-0.737, 1.08, 15.39], [-2.982, 2.334, 15.424], [-3.036, -0.403, 15.452], [-4.778, -0.427, 17.473], [-2.183, 1.095, 17.456], [-2.18, 3.583, 17.466], [-4.659, 2.344, 17.474], [-0.734, 1.083, 19.526], [-0.737, 3.581, 19.524], [-2.91, 2.334, 19.524], [-3.046, -0.425, 19.536], [-4.792, -0.434, 21.579], [-2.179, 1.077, 21.579], [-2.185, 3.577, 21.579], [-4.65, 2.323, 21.586], [-0.728, 1.082, 23.631], [-0.746, 3.577, 23.633], [-2.901, 2.319, 23.631], [-3.05, -0.433, 23.657]]}}], "notes_on_the_results": {"notes": ["the search could add or remove atoms at the chemical potentials given, as if from a reservoir, and the interface energy includes what that gained; had the two crystals been their only source, with pure elements left over, the same cells would give 1.70 J/m², or less if those elements reacted in turn"]}, "run_times": ["structure search with the learned potential PET-MAD, 2 runs (87 to 228 atoms): 593 to 1,349 s each on 16 vCPUs (AMD EPYC).", "r²SCAN relaxation in our DFT code (87 atoms): 391 s on 16 vCPUs (Intel Xeon).", "r²SCAN single point in our DFT code (87 atoms): 775 s on 16 vCPUs (Intel Xeon)."]}